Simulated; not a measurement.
{"formula": "SrNi10P6", "space_group": "Cmce", "property": "orbital make-up of the electronic states", "method": {"name": "r²SCAN, with Löwdin's projections of the states", "program": "our DFT code", "known_error": "In our tests on 61 crystals, our DFT code and VASP agreed within 0.05 eV on a centre and 1 point on a share nine times in ten, but another choice of orbitals often changes a share by 10 to 60% of itself, and typically moves a centre by 0.1 eV, or by 0.3 for an early metal's d and 0.7 for a metal's p."}, "notes": ["Our DFT code projects the states on free atoms' orbitals, made orthogonal by Löwdin's method, and our own script averages over energy, so counts and shares are approximate.", "A shell's centre is the mean energy of the middle 80% of its filled states, over all its element's atoms, and its marks are the means around their 10% and 90% points. Its count includes its share of the bonds, so a formally empty shell has one too.", "Energies are from the Fermi level, and states are counted down to −12 eV, or −17 for P 3p. A shell may have gaps between its marks, so its centre is a mean and needn't be a level. Weight in a distant band can pull a mark far out, and the centre too.", "Densities of states are of both spins, and are converged to about 5%, except beside narrow peaks and in dips. Those at the Fermi level are averaged over about 0.1 eV, so beside a steep edge they take in its tail.", "The rest of the states lies in shells that aren't named, such as most elements' outer s, or in no orbital, as between the atoms. Most metals' empty p shells aren't projected on, so their neighbours' counts and shares take in part of that weight.", "The empty d shell of Sr is projected on for the shares, and not for the counts.", "The d shell of Sr is wide enough to take in part of the neighbours' states, so its weight at the Fermi level can be too high.", "The remaining notes are on the crystal's structure and ground state.", "A measured crystal that otherwise matches it is reported with a distortion to a lower symmetry, which the calculated one lacks."], "structure": {"cell": {"a": 6.371, "b": 15.996, "c": 8.669}, "sites": [["Sr", "4a", 0, 0, 0], ["Ni", "8e", 0.25, 0.1634, 0.25], ["Ni", "8f", 0, 0.0441, 0.6191], ["Ni", "8f", 0, 0.2069, 0.7902], ["Ni", "16g", 0.2003, 0.1736, 0.5296], ["P", "8e", 0.25, 0.3936, 0.25], ["P", "8f", 0, 0.0907, 0.3718], ["P", "8f", 0, 0.2086, 0.0723]], "relaxed_in": "r²SCAN", "starting_structure": "a calculated one from the Materials Project"}, "values": {"filled_shells": {"Ni 3d": {"electrons_per_atom": 8.9, "centre_eV": -2.54, "lower_mark_eV": -4.8, "upper_mark_eV": -1.1}, "P 3p": {"electrons_per_atom": 3.9, "centre_eV": -5.12, "lower_mark_eV": -7.3, "upper_mark_eV": -1.5}}, "states_at_the_fermi_level_per_eV_per_atom": 0.51, "mean_states_per_eV_per_atom_in_ranges_from_the_fermi_level": {"−1.5 to 0 eV": 0.82, "−0.3 to 0 eV": 0.47, "0 to 0.3 eV": 0.35, "0 to 1.5 eV": 0.42}, "shares_at_the_fermi_level_percent": {"Ni 3d": 58, "P 3p": 29, "Sr 4d": 3, "the rest": 9}, "states_at_the_fermi_level_per_eV_per_atom_of_its_element": {"Sr 4d": 0.29, "Ni 3d": 0.5, "P 3p": 0.42}}, "ground_state": {"method": "r²SCAN", "program": "our DFT code", "energy_above_hull_meV_per_atom": 4, "magnetic_order": "none"}, "notes_on_the_results": {"notes": ["Within 1.5 eV of the Fermi level the density of states, per eV and atom and averaged over about 0.1 eV, is highest (1.63) at the lower end of that range. Within 1.5 eV of the Fermi level it is lowest (0.30) at +0.25 eV."]}, "run_times": {"this_property": ["Our DFT code, r²SCAN single point with density of states, 2 runs (34 atoms, 144 k-points, 968-point k-mesh for the density of states): 3.6 to 4.0 min each on 16 vCPUs.", "Of these, the runs added for the analysis of the shells (methods run: r²SCAN) used 63 vCPU-minutes.", "Of these, the runs added for the analysis of the Fermi level (methods run: r²SCAN) used 57 vCPU-minutes.", "A calculation may also rest on runs that weren't added for it."]}}